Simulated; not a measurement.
{"formula": "Ca2Sn", "space_group": "Pnma", "property": "point defect", "of": {"defect": "Ca vacancy", "site": ["Ca", "4c", 0.0216, 0.25, 0.1839]}, "method": {"name": "HSE06 supercell at one k-point, with the atoms held where r²SCAN left them after a search in PBEsol, and corrected for its size", "program": "VASP 6.6.1, with our DFT code for the band gap and the permittivities, and pydefect 0.10.1 for the correction"}, "notes": ["At a charge of 0 or above, the vacancy's holes can bond the anions around it in many ways. So further starting structures brought those anions together, or moved one towards the empty site. The most promising new structures, if any, were also relaxed in r²SCAN, and count where it finds them clearly lower. A still lower one isn't ruled out.", "A shallow level's depth isn't the hybrid's own, since the model takes its mass and permittivity from the study in r²SCAN."], "caution": "Some of these results are doubtful; see the notes after them.", "values": {"host_band_gap_eV": 0.39, "stable_charges": [0, -1, -2], "transition_levels": [{"charges": "0/-1", "above_valence_band_eV": 0.0, "below_conduction_band_eV": 0.39, "kind": "shallow acceptor"}, {"charges": "-1/-2", "above_valence_band_eV": 0.03, "below_conduction_band_eV": 0.36, "kind": "shallow acceptor"}]}, "structure": {"cell": {"a": 7.926, "b": 5.067, "c": 9.532}, "sites": [["Ca", "4c", 0.0216, 0.25, 0.1839], ["Ca", "4c", 0.1574, 0.25, 0.5715], ["Sn", "4c", 0.2508, 0.25, 0.8921]], "relaxed_in": "r²SCAN", "starting_structure": "a calculated one from the Materials Project"}, "ground_state": {"method": "r²SCAN", "program": "our DFT code", "energy_above_hull_meV_per_atom": 0, "magnetic_order": "none"}, "notes_on_the_results": {"notes": ["Charges from +2 to −2 were calculated, in a supercell of 48 atoms whose images lie 12.4 Å apart. There, at one mean-value k-point, away from Γ, VASP relaxed 20 defect structures with PBEsol, and then, with r²SCAN, the best at each charge that the defect held. A relaxation stops, often at its first step in the second functional, once it is predicted to gain under 4 meV more in the first or 8 meV in the second, and that gain is counted. One that runs out of steps may have up to 50 meV left. The size correction (after Kumagai and Oba) uses a static permittivity of 22 to 26 by axis, from our DFT code's perturbation theory with r²SCAN. That functional gives this crystal a direct gap of only 0.31 eV, so the permittivity is a rough one, from a coarse k-mesh that avoids the points of high symmetry. Of two sites it is on the one that is lowest at a charge of −2, by 0.05 eV in PBEsol. Its other charges were started only there, and on another site its levels may differ.", "VASP then ran HSE06 on two of the defect's structures and on the perfect cell, with the atoms held. Those are the states that were stable in r²SCAN or might become so, and the hybrid hasn't tested any other charge. The valence-band top is the perfect cell's highest level, moved by r²SCAN's step from its k-point to the true top, and the gap of 0.4 eV is HSE06's by our DFT code. These values leave out spin–orbit coupling, which hardly changes the ground state's gap.", "As the Fermi level rises through the gap, the defect's charge goes from 0 to −1, then −2. (0/−1) is shallow: no deeper state of its hole was found, and a hydrogen-like model with a calculated band mass of 0.36 free-electron masses binds it by under 0.01 eV. (−1/−2) is shallow: no deeper state of its hole was found, and a hydrogen-like model with a calculated band mass of 0.36 free-electron masses binds it by roughly 0.034 eV. No positive state was found to be stable in the gap.", "Counting from the valence-band top, the study from r²SCAN's energies, in the same gap, has (0/−1) shallow, under 0.01 eV from the valence-band top by a hydrogen-like model; (−1/−2) shallow, about 0.034 eV from the valence-band top by a hydrogen-like model.", "At a charge of −2, its 5 nearest Sn (at first 3.32 to 3.69 Å away) move about 0.2 Å outwards, and its 6 nearest Ca (at first 3.72 to 3.85 Å away) move by up to 0.1 Å outwards and 0.4 Å inwards.", "In HSE06 some of the charge is in a band at a charge of −1, so that state is left out.", "These further numbers aren't settled. A state at a charge of −1 isn't counted, since some of the charge is in a band. If it is counted, then by HSE06's own states, at −1 and −2, (−1/−2) lies 0.16 eV above the valence-band top. The energy of so spread a hole depends on the cell. At its one k-point, the perfect crystal's highest filled level lies 0.17 eV below the valence-band top, and the hole gains up to 0.09 eV by exchange with itself.", "The remaining notes are on the crystal's structure and ground state.", "In r²SCAN, a gap as narrow as this crystal's is often half the real one, or less."], "on_the_method": {"known_error": "This sort of defect wasn't checked systematically, but donors' levels deeper than 0.1 eV were 0.3 eV from measured ones on average, and anion vacancies' 0.5 eV."}}, "run_times": {"this_property": ["Our DFT code, r²SCAN single point (12 atoms, 45 k-points): 11 s on 4 vCPUs (AMD EPYC).", "Our DFT code, HSE06 single point with band energies (12 atoms, 54 k-points, bands at 3 k-points): 4.5 min on 16 vCPUs (AMD EPYC).", "Our DFT code, r²SCAN single point with band energies (12 atoms, 54 k-points, bands at 4 k-points): 12 s on 4 vCPUs (AMD EPYC).", "Our DFT code, r²SCAN DFPT permittivity and Born charges with their ground state (12 atoms, 45 k-points): 3.5 min on 16 vCPUs (AMD EPYC).", "Our DFT code, r²SCAN DFPT Γ-point phonons with their ground state (12 atoms, 45 k-points): 17 min on 16 vCPUs (AMD EPYC).", "pydefect, finite-size charge corrections, 20 runs: 2 s each on 4 vCPUs (AMD EPYC), summing to 40 s.", "Its runs, timed or not, include those on the perfect crystal, and the semilocal search for the defect's structures."]}}